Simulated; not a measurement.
{"formula": "PtCuZn", "space_group": "Imm2", "property": "electric field gradients and quadrupole couplings", "method": {"name": "r²SCAN", "program": "dft", "known_error": "These runs use's own PAW data, which differ from the ground state's."}, "notes": ["The gradients are for atoms at rest. Vzz is the tensor's principal value of largest size. A coupling is the size of eQVzz/h, for the isotope's tabulated quadrupole moment Q (Stone, IAEA, INDC(NDS)-0833, 2021).", "Spin–orbit coupling is left out, which can move the gradients at and beside Pt. In our tests it moved some heavy elements' by next to nothing, and Bi's in Bi₂Se₃ by over half.", "We haven't compared a gradient at Pt with measurement, so the known error doesn't cover it."], "caution": "Some of these results are doubtful; see the notes after them.", "values": {"sites": {"Pt": {"Vzz_1e21_V_per_m2": -18.6, "asymmetry": 0.39, "Vzz_axis": "along a (towards a neighbouring Pt)"}, "Cu": {"Vzz_1e21_V_per_m2": 1.48, "asymmetry": 0.75, "isotope": "63Cu", "quadrupole_coupling_size_MHz": 7.89, "highest_NQR_line_MHz": 4.3}, "Zn": {"Vzz_1e21_V_per_m2": 3.12, "asymmetry": 0.06, "isotope": "67Zn", "quadrupole_coupling_size_MHz": 9.21, "highest_NQR_line_MHz": 2.76}}}, "structure": {"cell": {"a": 2.779, "b": 3.655, "c": 7.95}, "sites": [["Pt", "2a", 0, 0, 0], ["Cu", "2a", 0, 0, 0.3317], ["Zn", "2a", 0, 0, 0.6664]], "relaxed_in": "r²SCAN", "starting_structure": "a calculated one from the Alexandria database"}, "ground_state": {"method": "r²SCAN", "program": "dft", "energy_above_hull_meV_per_atom": 68, "magnetic_order": "none"}, "notes_on_the_results": {"notes": ["By Löwdin's projections in the DFT code, Pt's d orbitals hold 9.32 electrons, and dxy + dx²−y² − (dxz + dyz)/2 − dz² is +0.07, with z along the axis of Vzz. These counts move charge from anions to cations, so they compare only between sites with like neighbours, and to about 0.03 electron. A positive imbalance makes Vzz more positive, but uneven p orbitals, which aren't counted, often outweigh it.", "The gradient at Pt is what is left of large parts that cancel.", "At Cu and Zn, a coarser mesh of k-points may change the gradient by up to a quarter, or by 0.04 × 10²¹ V/m² where it is small."]}, "run_times": {"this_property": ["r²SCAN single point with electric field gradients (3 atoms, 24,696 k-points): 90 s on 4 vCPUs (Intel Xeon).", "r²SCAN single point with electric field gradients on a coarser k-mesh as a check (3 atoms, 10,240 k-points): 72 s on 4 vCPUs (Intel Xeon).", "r²SCAN single point (3 atoms, 5,184 k-points): 46 s on 4 vCPUs (AMD EPYC).", "Together these used 14 vCPU-minutes."]}}